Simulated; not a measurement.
{"formula": "Sr6ON2F3", "space_group": "C2/m", "property": "band gap", "method": {"name": "HSE06, without phonons or spin–orbit coupling", "program": "dft", "known_error": "We have no test on such magnets, and in our tests on 44 magnetic insulators of 3d metals HSE06 missed the measured gap by 0.7 eV on average."}, "notes": ["Whether the gap is direct is judged in the zone of the magnetic cell, which is twice as large as the crystal's primitive cell and folds its bands.", "The remaining notes are on the crystal's structure and ground state.", "r²SCAN can choose the wrong magnetic order, or give one to a crystal that really has none."], "values": {"band_gap_eV": 1.11, "gap_type": "indirect", "least_direct_gap_eV": 1.37}, "structure": {"cell": {"a": 6.389, "b": 11.588, "c": 6.483, "beta": 104.13}, "sites": [["Sr", "4i", 0.2858, 0, 0.7849], ["Sr", "8j", 0.2197, 0.1667, 0.2279], ["O", "2a", 0, 0, 0], ["N", "4g", 0, 0.3338, 0], ["F", "2d", 0, 0.5, 0.5], ["F", "4h", 0, 0.2299, 0.5]], "relaxed_in": "r²SCAN", "starting_structure": "a calculated one from the Alexandria database"}, "ground_state": {"method": "r²SCAN", "program": "dft", "energy_above_hull_meV_per_atom": 75, "band_gap_eV": 0.82, "magnetic_order": "antiferromagnetic"}, "notes_on_the_results": {"notes": ["The remaining notes are on the crystal's structure and ground state.", "Each spin is spread over several atoms or lies between them. The spin density's absolute value adds up to 0.92 μB per formula unit, and the moments within atomic spheres, without their signs, to 0.15. The state that counts as parallel spins has a net moment of 1.00 μB per formula unit."]}, "run_times": {"this_property": ["HSE06 single point with band energies (24 atoms, 18 k-points, bands at 7 k-points, spin-polarised): 1.8 min on 16 vCPUs (Intel Xeon)."]}}